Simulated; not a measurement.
{"formula": "BaNiCo3O8", "space_group": "R-3m", "property": "dielectric response", "method": {"name": "r²SCAN+U (U = 2.4 eV on Ni and 2.3 eV on Co) finite displacements for the vibrations and the Born charges, by forces and Berry phases, and HSE06 perturbation theory for the electronic permittivity, at 0 K, in its magnetic order", "program": "dft", "known_error": "In our tests of this method on magnetic insulators in which HSE06 gave a value, most of them with a U, the electronic permittivity was typically 5% from the measured one (12 crystals, whose mean errors reached 10%), and the static one typically 7% (15, many measured at room temperature, whose mean errors reached 21%)."}, "notes": ["The indices and the reflectance, at normal incidence, hold well below the gap and above the vibrations, and the polarisability is by Clausius and Mossotti's relation. A single permittivity is a mean over directions, and the single index and the reflectance follow from the mean electronic permittivity. The principal indices are listed lowest first, and the birefringence is their spread.", "Tensors have x along a and y in the plane of a and b, and a Born tensor is that of the atom at its site's listed position, with a row for each direction of the field. An element's sites are numbered in the structure's order.", "The listed frequencies are harmonic, at Γ and transverse, with each degenerate set given once. Stability away from Γ wasn't calculated.", "The remaining notes are on the crystal's structure and ground state.", "In our tests on oxides, the gap in r²SCAN with a U missed measured ones by 0.5 eV on average, and was about as often too wide as too narrow.", "r²SCAN+U can choose the wrong magnetic order, or give one to a crystal that really has none."], "caution": "Some of these results are doubtful; see the notes after them.", "structure": {"cell": {"a": 5.676, "c": 18.967}, "sites": [["Ba", "3a", 0, 0, 0], ["Ni", "3b", 0, 0, 0.5], ["Co", "9d", 0.5, 0, 0.5], ["O", "6c", 0, 0, 0.2194], ["O", "18h", 0.1564, 0.8436, 0.1159]], "relaxed_in": "r²SCAN+U (U = 2.4 eV on Ni and 2.3 eV on Co)", "starting_structure": "a calculated one, made by putting other elements into a structure from the Materials Project or the Crystallography Open Database and relaxing it with the learned potential PET-OMat"}, "values": {"static_permittivity": 14.5, "electronic_permittivity": 6.41, "ionic_permittivity": 8.08, "refractive_index": 2.53, "principal_refractive_indices": [1.725, 2.85, 2.85], "birefringence": 1.124, "reflectance_below_the_gap": 0.188, "electronic_polarisability_Å3_per_formula_unit": 27.1, "static_permittivity_tensor": [[18.5, 0, 0], [0, 18.5, 0], [0, 0, 6.54]], "electronic_permittivity_tensor": [[8.12, 0, 0], [0, 8.12, 0], [0, 0, 2.98]], "born_charges_e": [{"site": "Ba", "mean": 2.73, "tensor": [[1.62, 0, 0], [0, 1.62, 0], [0, 0, 4.94]]}, {"site": "Ni", "mean": 2.56, "tensor": [[3.59, 0, 0], [0, 3.59, 0], [0, 0, 0.5]]}, {"site": "Co", "mean": 4.36, "tensor": [[5.63, 0, 0], [0, 6.54, -3.09], [0, -0.5, 0.9]]}, {"site": "O1", "mean": -1.71, "tensor": [[-2.27, 0, 0], [0, -2.27, 0], [0, 0, -0.59]]}, {"site": "O2", "mean": -2.49, "tensor": [[-2.55, -1.05, -0.18], [-1.05, -3.76, 0.1], [-0.1, 0.05, -1.16]]}], "infrared_active_frequencies_cm-1": [58, 150, 204, 256, 271, 399, 449, 466, 513, 550, 550, 573, 607, 641], "permittivity_that_each_adds": [0.92, 1.05, 0.0, 0.09, 0.09, 0.28, 0.01, 4.07, 0.93, 0.29, 0.07, 0.0, 0.23, 0.06], "other_optical_frequencies_cm-1": [263, 400, 435, 442, 450, 499, 517, 533, 593, 598], "highest_polar_longitudinal_frequency_cm-1": 707}, "ground_state": {"method": "r²SCAN+U", "program": "dft", "energy_above_hull_meV_per_atom": 51, "magnetic_order": "ferrimagnetic"}, "notes_on_the_results": {"notes": ["Perturbation theory here doesn't take r²SCAN with spin, so the electronic permittivity is HSE06's, on the same structure. The DFT code puts the error of ε∞ from its k-points at 0.13, or 2.0% of its mean, which is within the 5% that we allow.", "Of the 8.08 that the ions add to the mean permittivity, 4.07 comes from the vibration at 466 cm⁻¹ (kinetic energy 73% O, 15% Co and 12% Ni), 1.05 from that at 150 cm⁻¹ (72% Ba, 12% Co and 11% O) and 0.93 from that at 513 cm⁻¹ (80% O and 20% Co). The lowest vibration that adds 0.1 or more is at 58 cm⁻¹ (71% Ba and 16% Co), and adds 0.92. The polar vibrations' mean frequency, weighted by what each adds and taken over inverse squares, is 152 cm⁻¹.", "The lowest optical vibration's kinetic energy is 71% Ba and 16% Co, and the highest one's 65% O and 35% Co.", "Where the gap without exact exchange is narrow or closed, as it is here, HSE06's electronic permittivity can be far off.", "The structure's symmetry forbids piezoelectricity.", "A comparison in PBEsol, with a U of 3.32 eV on Co and 6.2 eV on Ni, on the crystal relaxed again, gave no result. In PBEsol+U the gap is only 0.06 eV, under our limit of 0.1 eV, below which the response to a field may not be converged. That relaxation, and any run in PBEsol with phonons or Berry phases, count in this record's times, but not in its values."]}, "run_times": {"this_property": ["r²SCAN+U finite-difference Γ-point phonons with their ground state (13 atoms, 245 k-points, spin-polarised): 2.8 min on 16 vCPUs (AMD EPYC).", "r²SCAN+U single point with Berry-phase polarisation, 11 runs (13 atoms, 7×7×7 k-mesh, spin-polarised): 7 to 79 s each on 16 vCPUs, summing to 6.2 min.", "HSE06 single point (13 atoms, 4×4×4 k-mesh, spin-polarised): 3.5 min on 16 vCPUs (Intel Xeon).", "HSE06 DFPT permittivity and Born charges with their ground state (13 atoms, 4×4×4 k-mesh, 6×6×6 k-mesh for the field's response in a reduced basis, 3×3×3 k-mesh for the exact exchange in that response, spin-polarised): 23 min on 32 vCPUs (AMD EPYC).", "PBEsol+U single point, 11 runs (13 atoms, spin-polarised): from 5 s (36 k-points, light settings) to 25 s (4×4×4 k-mesh) on 4 vCPUs (AMD EPYC), summing to 2.4 min.", "PBEsol+U single point (13 atoms, 675 k-points, spin-polarised): 11 s on 16 vCPUs (AMD EPYC).", "PBEsol+U search for the lowest filling of the orbitals, 2 runs (13 atoms, 16 k-points, spin-polarised, light settings): 6 to 28 s each on 4 vCPUs (AMD EPYC).", "PBEsol+U relaxation (13 atoms, 100 k-points, spin-polarised, 5 steps): 21 s on 4 vCPUs (AMD EPYC).", "PBEsol+U single point with band energies, 2 runs (13 atoms, 675 k-points, spin-polarised): 13 s (bands at 30 k-points) and 19 s (bands at 93 k-points) on 16 vCPUs (AMD EPYC).", "Together these used 16 vCPU-hours."]}}